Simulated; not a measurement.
{"property": "hyperfine couplings of a paramagnetic defect, as ESR and ENDOR would see them", "host": "quartz-type GeO₂", "formula": "GeO2", "defect": "F on a site of O next to a vacancy of O", "symbol": "F_O–v_O", "charge": 0, "spin_S": "1/2", "method": "Every coupling is calculated by DFT, and not measured, in the plane-wave PAW program VASP 6.6.1 (a patched build), with the tensors as in Szász, Hornos, Marsman and Gali (Phys. Rev. B 88, 075202). Each is under its method's name: the screened hybrid HSE06; DD-PBE0, an unscreened hybrid with a share of 1/ε∞ = 0.339 of exact exchange (with ε∞ from r²SCAN in our DFT code); the meta-GGA r²SCAN; or the GGA PBEsol. With less exact exchange a trapped carrier tends to spread further. The cell has 126 sites, on r²SCAN's lattice from our DFT code, with the Γ point alone, a cutoff of 400 eV and the PAW files F, Ge_d_GW and O. The starting structure and the spin came from an earlier search over sites, shapes and spins, in r²SCAN and HSE06 in our DFT code. HSE06 relaxed it at that spin, aiming at forces under 0.05 eV/Å. Each method was then made self-consistent at that one structure and spin, from HSE06's orbitals. The contact term includes VASP's perturbative term for the core's polarisation at F and O, which VASP finds with a GGA's potential in every method. It leaves out the frozen core's polarisation at Ge. The calculation is scalar-relativistic, with no spin–orbit coupling, and so has no g shift and no orbital term. It has no vibrations either. Nuclear spins, moments and abundances are from EasySpin's table, after Stone (IAEA INDC(NDS)-0658 and 0650).", "lab_check": "For nuclei other than transition-metal guests' own, the method passed its check against 73 measured couplings of 45 centres: HSE06's median error in a coupling's size was 7%, with 65 within 30%. DD-PBE0's was 7%, r²SCAN's 10% and PBEsol's 19%. HSE06's median error in 16 measured quadrupole couplings' sizes was 8%, and 58 of 71 centres had the point group of their source's model. Signs weren't checked, and many of the measured values were read from abstracts or from others' tables. Another 8 measured centres have no finished calculation.", "known_error": "In tests in HSE06 on a few centres, the largest coupling of the atom with the most spin changed by up to 7% in a cell twice as large (5 centres, in SiC, AlN, Si₃N₄ and HfO₂), by up to 3% with a higher cutoff and finer grids (9 centres), and by under 1% when relaxed further (10). In the first two of those tests, weaker couplings changed by up to 11% and 6%. All of those were at the Γ point. For five more centres in smaller cells of InGaZnO₄, In₂O₃ and ZnO, three of them at a mean-value point, the higher cutoff and finer grids changed none by over 4%. In narrower gaps the spin reaches further, and the errors are larger: for Se⁺ in Si, in PBEsol, 512 sites on a mesh changed the nearest Si's coupling by about 20%, and a weaker one by over a factor of two. Each PAW file was tested on a few small radicals or free ions, against all-electron X2C in PySCF in the same functional, with the coupling's operator by our own code. Each isotope below has VASP's error in a for the worst test with s-like spin, and for the worst with pure p or d spin, whose a comes from polarisation alone, where there was such a test. Those errors are percentages of the all-electron HSE06 value, and a positive one lies on the side away from zero. With p or d spin, much of r²SCAN's and PBEsol's difference from HSE06 in a is this error in the core's treatment, so b and the atoms' spins compare the functionals more fairly. The field gradients weren't tested in that way. Quadrupole couplings of B, Zn, Ga, Ge and In may be somewhat off. Searching 61 defects again, with three times the random moves, found a lower state at 7 of their 183 stable charges (4%).", "definitions": "Couplings are for H = S·A·I, with the state's whole spin S, and include the sign of the isotope's magnetic moment. The isotropic part a is the contact term. The axial part b is half of the dipolar principal value of largest size, so an axial tensor has a + 2b along its axis and a − b across it. At g = 2, 28.0 MHz splits a line by 1 mT. Vzz is the electric field gradient's principal value of largest size, and η is |Vxx − Vyy|/|Vzz|. In the methods other than HSE06, b and Vzz are from the principal values whose axes lie nearest to HSE06's. An atom's spin is the net spin, in electrons, of all the space that is nearer to it than to any other atom, so a vacancy's is shared among its neighbours. The parts by angular momentum are those within its PAW sphere, which misses much of a diffuse orbital and can take in some of a neighbour's. Places are in Å from the defect's middle. They and the axes are in the Cartesian frame of the primitive cell below. A small v is a vacancy.", "notes": ["In the search this charge was never the lowest, at any Fermi level in the gap, so it would be seen only out of equilibrium, as after light or irradiation."], "structure_in_HSE06": {"in_words": "One F lies on a 2-fold site of O, with 1 Ge at 1.73 Å. A 2-fold site of O is empty, 2.86 Å from the F.", "atoms_as_element_x_y_z_spin": ["F -1.28 0.44 0.47 0.01", "Ge 0.42 -0.62 -1.41 0.27", "Ge 1.87 0.20 0.81 0.31", "Ge -2.92 0.21 0.94 0.00"]}, "spin_on_all_atoms_by_element": {"HSE06": {"F": 0.01, "Ge": 0.61, "O": 0.38}, "DD-PBE0": {"F": 0.01, "Ge": 0.62, "O": 0.37}, "r²SCAN": {"F": 0.01, "Ge": 0.6, "O": 0.39}, "PBEsol": {"F": 0.01, "Ge": 0.57, "O": 0.42}}, "isotopes": {"¹⁹F": {"I": "1/2", "γ/2π_MHz/T": 40.078, "natural_abundance_percent": 100.0, "tests_on_radicals": {"with s-like spin": {"all_electron_a_in_HSE06_MHz": 999, "VASP's_error_percent": {"HSE06": -1, "r²SCAN": 7, "PBEsol": 0}}, "with pure p spin": {"all_electron_a_in_HSE06_MHz": 153, "VASP's_error_percent": {"HSE06": 32, "r²SCAN": 205, "PBEsol": 59}}, "VASP's_error_in_b_in_HSE06_percent": 1}}, "⁷³Ge": {"I": "9/2", "γ/2π_MHz/T": -1.49, "Q_barn": -0.19, "natural_abundance_percent": 7.73, "tests_on_radicals": {"with s-like spin": {"all_electron_a_in_HSE06_MHz": -209, "VASP's_error_percent": {"HSE06": -3, "r²SCAN": -4, "PBEsol": 0}}, "with pure p spin": {"all_electron_a_in_HSE06_MHz": -60.2, "VASP's_error_percent": {"HSE06": -12, "r²SCAN": -18, "PBEsol": 1}}, "VASP's_error_in_b_in_HSE06_percent": -1}}, "¹⁷O": {"I": "5/2", "γ/2π_MHz/T": -5.774, "Q_barn": -0.0256, "natural_abundance_percent": 0.038, "tests_on_radicals": {"with s-like spin": {"all_electron_a_in_HSE06_MHz": -275, "VASP's_error_percent": {"HSE06": 3, "r²SCAN": 15, "PBEsol": 6}}, "with pure p spin": {"all_electron_a_in_HSE06_MHz": -58.8, "VASP's_error_percent": {"HSE06": 5, "r²SCAN": 69, "PBEsol": 19}}, "VASP's_error_in_b_in_HSE06_percent": 2}}}, "about_the_shells": "No symmetry was imposed on the runs. The approximate point group has those of the crystal's operations that keep the nearby atoms within 0.07 Å (0.2 Å in a flexible network, if its bonds match), and the main spins and their couplings within 15%, in HSE06 or on a mesh if one was run. Spins and tensors are averaged over it, since the supercell and its k-point often have less symmetry than the defect. Where they split like nuclei by more than that, the group found is too low. A shell is the nuclei of one element that lie about as far from the defect's middle and whose principal values match within about 5% of the largest, by symmetry or by chance. Its values are their mean, and its place, neighbours and axis are those of one of them. Only the defect's own atoms, those with the most spin and the most strongly coupled are given, and none that lies nearly as close to the defect's image in the next cell. The values are for one frozen structure, whose spin can be gathered on fewer atoms than ESR finds. A real centre that hops or tunnels between like distortions shows their average, and one on another of the host's sites may differ.", "approximate_point_group": "C1", "shells": [{"nucleus": "¹⁹F", "count": 1, "role": "the defect's own", "place_Å": "-1.28 0.44 0.47", "from_the_nearest_atom_with_the_most_spin_Å": 3.17, "neighbours": "1 Ge at 1.73 Å", "spin_on_each_atom": {"HSE06": 0.008, "DD-PBE0": 0.008, "r²SCAN": 0.008, "PBEsol": 0.009}, "spin_in_its_sphere_in_HSE06": {"p": 0.001}, "isotropic_a_MHz": {"HSE06": 21.2, "DD-PBE0": 20.7, "r²SCAN": 25.3, "PBEsol": 22.9}, "core's_part_of_a_in_HSE06_MHz": -0.85, "axial_b_MHz": {"HSE06": 4.46, "DD-PBE0": 4.58, "r²SCAN": 5.01, "PBEsol": 4.1}, "principal_values_in_HSE06_MHz": [30.1, 17.7, 15.8], "axis_of_b_in_HSE06": "0.92 -0.05 0.39"}, {"nucleus": "⁷³Ge", "count": 1, "role": "the one with the most spin in HSE06", "place_Å": "1.87 0.20 0.81", "neighbours": "3 O at 1.78 to 1.79 Å", "spin_on_each_atom": {"HSE06": 0.314, "DD-PBE0": 0.321, "r²SCAN": 0.308, "PBEsol": 0.285}, "spin_in_its_sphere_in_HSE06": {"s": 0.15, "p": 0.099, "d": 0.002}, "isotropic_a_MHz": {"HSE06": -540, "DD-PBE0": -552, "r²SCAN": -531, "PBEsol": -503}, "axial_b_MHz": {"HSE06": -11.9, "DD-PBE0": -12.5, "r²SCAN": -11.5, "PBEsol": -9.83}, "principal_values_in_HSE06_MHz": [-564, -528, -528], "axis_of_b_in_HSE06": "0.69 0.28 0.66", "quadrupole_coupling_eQVzz/h_MHz": {"HSE06": 26.6, "DD-PBE0": 28.3, "r²SCAN": 25.9, "PBEsol": 21.4}, "η_in_HSE06": 0.45}, {"nucleus": "⁷³Ge", "count": 1, "place_Å": "0.42 -0.62 -1.41", "from_the_nearest_atom_with_the_most_spin_Å": 2.77, "neighbours": "2 O at 1.78 to 1.79 Å", "spin_on_each_atom": {"HSE06": 0.275, "DD-PBE0": 0.278, "r²SCAN": 0.268, "PBEsol": 0.257}, "spin_in_its_sphere_in_HSE06": {"s": 0.132, "p": 0.071, "d": 0.005}, "isotropic_a_MHz": {"HSE06": -481, "DD-PBE0": -495, "r²SCAN": -467, "PBEsol": -439}, "axial_b_MHz": {"HSE06": -12.1, "DD-PBE0": -13.1, "r²SCAN": -11.9, "PBEsol": -9.15}, "principal_values_in_HSE06_MHz": [-505, -472, -465], "axis_of_b_in_HSE06": "0.84 -0.46 -0.29", "quadrupole_coupling_eQVzz/h_MHz": {"HSE06": -88.6, "DD-PBE0": -90.1, "r²SCAN": -83.8, "PBEsol": -82.9}, "η_in_HSE06": 0.75}, {"nucleus": "¹⁷O", "count": 1, "place_Å": "1.52 1.81 1.49", "from_the_nearest_atom_with_the_most_spin_Å": 1.78, "neighbours": "2 Ge at 1.73 to 1.78 Å", "spin_on_each_atom": {"HSE06": 0.074, "DD-PBE0": 0.072, "r²SCAN": 0.077, "PBEsol": 0.08}, "spin_in_its_sphere_in_HSE06": {"s": 0.007, "p": 0.058}, "isotropic_a_MHz": {"HSE06": -58.6, "DD-PBE0": -59.6, "r²SCAN": -61.9, "PBEsol": -57.0}, "core's_part_of_a_in_HSE06_MHz": 9.15, "axial_b_MHz": {"HSE06": -12.2, "DD-PBE0": -12.1, "r²SCAN": -12.7, "PBEsol": -12.4}, "principal_values_in_HSE06_MHz": [-83.0, -46.7, -46.3], "axis_of_b_in_HSE06": "0.35 0.82 0.45", "quadrupole_coupling_eQVzz/h_MHz": {"HSE06": -7.18, "DD-PBE0": -7.22, "r²SCAN": -6.92, "PBEsol": -6.92}, "η_in_HSE06": 0.64}, {"nucleus": "¹⁷O", "count": 1, "place_Å": "-0.95 -1.76 -1.48", "from_the_nearest_atom_with_the_most_spin_Å": 4.13, "neighbours": "2 Ge at 1.74 to 1.78 Å", "spin_on_each_atom": {"HSE06": 0.07, "DD-PBE0": 0.069, "r²SCAN": 0.071, "PBEsol": 0.073}, "spin_in_its_sphere_in_HSE06": {"s": 0.007, "p": 0.055}, "isotropic_a_MHz": {"HSE06": -58.2, "DD-PBE0": -59.8, "r²SCAN": -59.7, "PBEsol": -55.4}, "core's_part_of_a_in_HSE06_MHz": 8.64, "axial_b_MHz": {"HSE06": -12.0, "DD-PBE0": -12.1, "r²SCAN": -12.4, "PBEsol": -11.5}, "principal_values_in_HSE06_MHz": [-82.3, -46.6, -45.8], "axis_of_b_in_HSE06": "0.91 0.26 -0.32", "quadrupole_coupling_eQVzz/h_MHz": {"HSE06": -7.19, "DD-PBE0": -7.23, "r²SCAN": -6.96, "PBEsol": -6.9}, "η_in_HSE06": 0.51}, {"nucleus": "¹⁷O", "count": 1, "place_Å": "2.01 -0.88 -3.43", "from_the_nearest_atom_with_the_most_spin_Å": 4.38, "neighbours": "2 Ge at 1.76 to 1.77 Å", "spin_on_each_atom": {"HSE06": 0.047, "DD-PBE0": 0.048, "r²SCAN": 0.047, "PBEsol": 0.045}, "spin_in_its_sphere_in_HSE06": {"s": 0.008, "p": 0.021}, "isotropic_a_MHz": {"HSE06": -70.2, "DD-PBE0": -71.9, "r²SCAN": -73.6, "PBEsol": -66.0}, "core's_part_of_a_in_HSE06_MHz": 2.27, "axial_b_MHz": {"HSE06": -4.48, "DD-PBE0": -4.65, "r²SCAN": -4.62, "PBEsol": -4.09}, "principal_values_in_HSE06_MHz": [-79.1, -65.7, -65.6], "axis_of_b_in_HSE06": "-0.52 0.10 0.85", "quadrupole_coupling_eQVzz/h_MHz": {"HSE06": -7.05, "DD-PBE0": -7.1, "r²SCAN": -6.79, "PBEsol": -6.76}, "η_in_HSE06": 0.78}, {"nucleus": "¹⁷O", "count": 1, "place_Å": "1.91 -0.84 2.25", "from_the_nearest_atom_with_the_most_spin_Å": 1.79, "neighbours": "2 Ge at 1.73 to 1.79 Å", "spin_on_each_atom": {"HSE06": 0.055, "DD-PBE0": 0.054, "r²SCAN": 0.056, "PBEsol": 0.059}, "spin_in_its_sphere_in_HSE06": {"s": 0.007, "p": 0.04}, "isotropic_a_MHz": {"HSE06": -60.2, "DD-PBE0": -60.8, "r²SCAN": -62.3, "PBEsol": -59.4}, "core's_part_of_a_in_HSE06_MHz": 5.96, "axial_b_MHz": {"HSE06": -8.73, "DD-PBE0": -8.71, "r²SCAN": -8.96, "PBEsol": -8.7}, "principal_values_in_HSE06_MHz": [-77.6, -51.6, -51.3], "axis_of_b_in_HSE06": "0.17 -0.10 0.98", "quadrupole_coupling_eQVzz/h_MHz": {"HSE06": -7.77, "DD-PBE0": -7.81, "r²SCAN": -7.51, "PBEsol": -7.49}, "η_in_HSE06": 0.46}, {"nucleus": "¹⁷O", "count": 1, "place_Å": "3.57 0.43 0.32", "from_the_nearest_atom_with_the_most_spin_Å": 1.78, "neighbours": "2 Ge at 1.73 to 1.78 Å", "spin_on_each_atom": {"HSE06": 0.045, "DD-PBE0": 0.044, "r²SCAN": 0.046, "PBEsol": 0.05}, "spin_in_its_sphere_in_HSE06": {"s": 0.003, "p": 0.037}, "isotropic_a_MHz": {"HSE06": -28.2, "DD-PBE0": -28.6, "r²SCAN": -29.6, "PBEsol": -28.2}, "core's_part_of_a_in_HSE06_MHz": 6.11, "axial_b_MHz": {"HSE06": -8.15, "DD-PBE0": -8.06, "r²SCAN": -8.25, "PBEsol": -8.23}, "principal_values_in_HSE06_MHz": [-44.5, -20.5, -19.7], "axis_of_b_in_HSE06": "0.95 0.25 0.20", "quadrupole_coupling_eQVzz/h_MHz": {"HSE06": -7.4, "DD-PBE0": -7.45, "r²SCAN": -7.11, "PBEsol": -7.1}, "η_in_HSE06": 0.59}], "agreement_between_methods": {"about": "Each is against HSE06. The overlap is 1 − Σ|s − s′|/Σ(|s| + |s′|) over all atoms, and is 1 where their spins are the same. The counts and the mean are over the shells above that have a principal value of 5 MHz or more in HSE06, and the mean is of the changes' sizes, in the principal value whose axis lies nearest to that of HSE06's largest.", "DD-PBE0": {"overlap_of_the_atoms'_spins": 0.99, "shells_with_the_same_sign_of_a": "8 of 8", "same_strongest_shell": true, "mean_change_in_the_largest_principal_value_percent": 2}, "r²SCAN": {"overlap_of_the_atoms'_spins": 0.98, "shells_with_the_same_sign_of_a": "8 of 8", "same_strongest_shell": true, "mean_change_in_the_largest_principal_value_percent": 5}, "PBEsol": {"overlap_of_the_atoms'_spins": 0.95, "shells_with_the_same_sign_of_a": "8 of 8", "same_strongest_shell": true, "mean_change_in_the_largest_principal_value_percent": 4}}, "host_crystal": {"space_group": "P3_121", "primitive_cell_Å": ["4.9873 0.0000 0.0000", "-2.4936 4.3191 0.0000", "0.0000 0.0000 5.6746"], "supercell_matrix": [[0, 1, -2], [2, -1, 0], [-3, -2, 0]], "nearest_image_Å": 12.4}, "run_times": ["a rough start in PBEsol or PBEsol+U, an HSE06 relaxation, and the couplings in HSE06 and then in the three other methods, in VASP (125 atoms): 6,191 s on 16 vCPUs (AMD EPYC)."]}